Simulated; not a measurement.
{"material": "CoAl(110) on LiGaO₂(100) (β-NaFeO₂ structure)", "family": "metal films on ceramics with which they would react", "design": {"metal": "CoAl(110)", "substrate": "LiGaO2(100)"}, "interface": "CoAl(110) on LiGaO₂(100) (β-NaFeO₂ structure)", "metal_structure": "caesium chloride", "model": "A clean film on a clean face, at 0 K. It is strained to a common cell with at least six of its atoms to a layer, and never to a smaller one or a multiple of that, even where the two lattices match, so it usually meets the face at many different sites. The work of adhesion is the work to part them, or twice the metal's surface energy if that is less. The contact angle follows from it by the Young–Dupré equation.", "method": "r²SCAN+rVV10 with PAW, in the DFT code. The learned potential PET-MAD searched for the face's reconstruction and the film's placing, and DFT relaxed the lowest that it found, with the ceramic's lower half held and the film's outer layers rigid. There is no dipole correction. The search had left different reconstructions on the slab's top and its underside, and the film was laid on each. The first is the top's, and the second is the underside's, copied to the top. The work is counted from the more stable interface, which is the first, to the lower of the two bare slabs and of the two free films. The structures, the distances and the work before the sides relax are that interface's. The ceramic's surface energy is that of a slab with the lower of those two reconstructions on both sides, by r²SCAN+rVV10, with its own PAW datasets and a smooth cutoff centred on 540 eV. Each material's crystal, the ceramic's surface energy and the metal's were calculated once beforehand, and aren't among this design's timed runs. The crystals are from the DFT code, and a surface energy whose method isn't given above is from the DFT code.", "check_against_measurements": {"summary": "This method failed its check. On 45 pairs that would react, changes in the work of adhesion were 1.3 J/m² from those of liquid drops, mostly read at second hand, where 0.45 was allowed and predicting none gives 0.94. Under half of the large changes had the right sign. The drops' works were divided by 0.78, for temperature. A real drop lies on the products of its reaction, while this film lies on the unreacted crystal. The angle was not scored, and the height and any barrier are unchecked.", "properties": {}}, "warnings": ["The film is perfectly ordered, and none of its elements is let gather at a face. Its contact angle is only formal."], "caution": "Some of these results are doubtful; see the notes after them.", "work_of_adhesion_J_per_m2": 1.18, "work_to_part_J_per_m2": 1.18, "work_to_part_before_sides_relax_J_per_m2": 3.05, "work_to_part_by_PET_MAD_J_per_m2": null, "given_back_as_sides_relax_J_per_m2": null, "contact_angle_degrees": 124, "metal_surface_energy_J_per_m2": 2.67, "ceramic_surface_energy_mean_of_both_faces_J_per_m2": 0.98, "first_layer_above_highest_ceramic_atom_angstrom": 1.75, "first_layer_to_nearest_ceramic_atom": {"Al–O": {"least_angstrom": 1.89, "mean_angstrom": 2.53, "film_atoms": 11, "film_atoms_near_the_least": 5, "near_means_within_angstrom": 0.35}, "Al–Ga": {"least_angstrom": 2.44, "mean_angstrom": 3.0, "film_atoms": 11, "film_atoms_near_the_least": 4, "near_means_within_angstrom": 0.35}, "Al–Li": {"least_angstrom": 2.62, "mean_angstrom": 3.08, "film_atoms": 11, "film_atoms_near_the_least": 4, "near_means_within_angstrom": 0.35}, "Co–O": {"least_angstrom": 2.11, "mean_angstrom": 2.65, "film_atoms": 11, "film_atoms_near_the_least": 6, "near_means_within_angstrom": 0.35}, "Co–Ga": {"least_angstrom": 2.27, "mean_angstrom": 3.0, "film_atoms": 11, "film_atoms_near_the_least": 3, "near_means_within_angstrom": 0.35}, "Co–Li": {"least_angstrom": 2.49, "mean_angstrom": 3.22, "film_atoms": 11, "film_atoms_near_the_least": 2, "near_means_within_angstrom": 0.35}}, "in_the_top_angstrom_of_a_cell_of_the_bare_face": "4 O, 2 Li and 2 Ga, for the reconstruction under the film", "area_angstrom2": 126.3, "film_principal_strains": [0.0372, -0.0142], "angle_as_laid_between_film_shortest_in_plane_bond_and_face_shortest_repeat_degrees": 43.6, "k_mesh": [3, 3, 1], "electron_barrier_with_HSE06_edges_eV": 1.47, "ceramic_HSE06_gap_on_its_mesh_eV": 5.14, "barrier_range_over_the_middle_atoms_eV": 0.4, "barrier_definition": "The bulk's HSE06 conduction edge, lined up on the electrostatic potential at the slab's middle atoms, less the slab's r²SCAN+rVV10 Fermi level. The range is the span of those atoms' line-ups. That span is between single sites of a thin, relaxed slab, and isn't the mean's error. In 173 test designs the innermost atoms alone moved the mean by at most about 0.25 eV.", "crystals": ["LiGaO₂ is indexed in Pna21, with a = 5.373 Å, b = 6.331 Å, c = 4.986 Å, as DFT relaxed it. It started from the Crystallography Open Database's entry 1526802, which PET-MAD relaxed first.", "CoAl is indexed in Pm-3m, with a = 2.818 Å, as DFT relaxed it. It started from the Materials Project's entry mp-284, which PET-MAD relaxed first."], "structure_relaxed_by_PET_MAD": {"cell_angstrom": [[-6.331, 9.973, 0.0], [-6.331, -9.973, 0.0], [0.0, 0.0, 28.025]], "elements": ["O", "O", "O", "O", "Ga", "Ga", "Ga", "Ga", "Li", "Li", "Li", "Li", "O", "O", "O", "O", "O", "O", "O", "O", "Li", "Li", "Li", "Li", "Ga", "Ga", "Ga", "Ga", "O", "O", "O", "O", "O", "O", "O", "O", "Ga", "Ga", "Ga", "Ga", "Li", "Li", "Li", "Li", "O", "O", "O", "O", "O", "O", "O", "O", "Li", "Li", "Li", "Li", "Ga", "Ga", "Ga", "Ga", "O", "O", "O", "O", "O", "O", "O", "O", "Ga", "Ga", "Ga", "Ga", "Li", "Li", "Li", "Li", "O", "O", "O", "O", "O", "O", "O", "O", "Li", "Li", "Li", "Li", "Ga", "Ga", "Ga", "Ga", "O", "O", "O", "O", "O", "O", "O", "O", "Ga", "Ga", "Ga", "Ga", "Li", "Li", "Li", "Li", "O", "O", "O", "O", "O", "O", "O", "O", "Li", "Li", "Li", "Li", "Ga", "Ga", "Ga", "Ga", "O", "O", "O", "O", "Al", "Al", "Al", "Al", "Al", "Al", "Al", "Al", "Al", "Al", "Al", "Co", "Co", "Co", "Co", "Co", "Co", "Co", "Co", "Co", "Co", "Co", "Al", "Al", "Al", "Al", "Al", "Al", "Al", "Al", "Al", "Al", "Al", "Co", "Co", "Co", "Co", "Co", "Co", "Co", "Co", "Co", "Co", "Co", "Al", "Al", "Al", "Al", "Al", "Al", "Al", "Al", "Al", "Al", "Al", "Co", "Co", "Co", "Co", "Co", "Co", "Co", "Co", "Co", "Co", "Co", "Al", "Al", "Al", "Al", "Al", "Al", "Al", "Al", "Al", "Al", "Al", "Co", "Co", "Co", "Co", "Co", "Co", "Co", "Co", "Co", "Co", "Co"], "positions_angstrom": [[-8.732, -4.344, 5.5], [-2.401, 0.642, 5.5], [-8.732, 0.642, 5.5], [-8.732, 5.628, 5.5], [-3.971, 5.037, 6.17], [-3.971, 0.051, 6.17], [-10.302, 0.051, 6.17], [-3.971, -4.935, 6.17], [-5.618, -2.471, 5.519], [-5.618, -7.458, 5.519], [-5.618, 2.515, 5.519], [-5.618, 7.501, 5.519], [-5.557, 5.655, 5.578], [-5.557, 0.669, 5.578], [-11.888, 0.669, 5.578], [-5.557, -4.318, 5.578], [-7.142, -1.802, 6.207], [-7.142, -6.788, 6.207], [-7.142, 3.185, 6.207], [-7.142, 8.171, 6.207], [-2.34, 2.503, 5.521], [-2.34, -2.483, 5.521], [-8.672, -2.483, 5.521], [-8.672, 2.503, 5.521], [-7.151, -4.99, 6.258], [-0.82, -0.004, 6.258], [-7.151, -0.004, 6.258], [-7.151, 4.982, 6.258], [-10.323, -1.801, 6.326], [-3.992, 3.185, 6.326], [-10.323, 3.185, 6.326], [-3.992, -1.801, 6.326], [-7.202, -4.408, 8.069], [-0.87, 0.578, 8.069], [-7.202, 0.578, 8.069], [-7.202, 5.564, 8.069], [-10.301, -2.41, 8.057], [-3.97, 2.577, 8.057], [-10.301, 2.577, 8.057], [-3.97, -2.41, 8.057], [-7.119, -2.441, 7.984], [-7.119, -7.427, 7.984], [-7.119, 2.545, 7.984], [-7.119, 7.532, 7.984], [-3.9, 5.665, 8.064], [-3.9, 0.679, 8.064], [-10.231, 0.679, 8.064], [-3.9, -4.308, 8.064], [-8.775, -1.822, 8.901], [-2.444, 3.165, 8.901], [-8.775, 3.165, 8.901], [-2.444, -1.822, 8.901], [-5.544, 5.036, 8.96], [-5.544, 0.05, 8.96], [-11.876, 0.05, 8.96], [-5.544, -4.936, 8.96], [-8.699, -4.957, 8.968], [-2.368, 0.029, 8.968], [-8.699, 0.029, 8.968], [-8.699, 5.016, 8.968], [-5.466, 8.059, 9.004], [-5.466, 3.073, 9.004], [-5.466, -6.9, 9.004], [-5.466, -1.914, 9.004], [-8.685, -4.409, 10.725], [-2.36, 0.596, 10.717], [-8.739, 0.593, 10.712], [-8.691, 5.562, 10.73], [-5.572, 7.536, 10.774], [-5.542, 2.555, 10.771], [-5.535, -7.457, 10.772], [-5.562, -2.456, 10.762], [-8.765, -2.437, 10.793], [-2.407, 2.563, 10.78], [-8.733, 2.571, 10.775], [-2.426, -2.441, 10.779], [-5.625, 5.681, 10.84], [-5.629, 0.697, 10.795], [-11.973, 0.667, 10.891], [-5.605, -4.312, 10.798], [-7.09, -1.801, 11.592], [-7.046, -6.805, 11.629], [-7.061, 3.196, 11.607], [-7.099, 8.159, 11.62], [-3.965, 5.087, 11.681], [-3.974, 0.034, 11.578], [-10.31, 0.035, 11.732], [-3.964, -4.925, 11.671], [-7.141, -4.95, 11.58], [-0.875, 0.04, 11.678], [-7.189, 0.051, 11.543], [-7.166, 5.051, 11.647], [-10.444, -1.93, 11.823], [-4.088, 3.135, 11.797], [-10.408, 3.063, 11.814], [-4.095, -1.916, 11.766], [-7.128, -4.358, 13.322], [-0.984, 0.547, 13.453], [-7.227, 0.661, 13.266], [-7.178, 5.569, 13.418], [-10.454, -2.457, 13.601], [-3.956, 2.541, 13.539], [-10.205, 2.5, 13.562], [-4.076, -2.45, 13.545], [-7.155, -2.378, 13.519], [-7.079, -7.515, 13.476], [-7.09, 2.583, 13.464], [-7.181, 7.587, 13.524], [-3.808, 5.66, 13.571], [-3.919, 0.712, 13.356], [-10.155, 0.663, 13.621], [-3.894, -4.3, 13.512], [-8.914, -1.801, 14.443], [-2.334, 3.156, 14.294], [-8.658, 3.164, 14.346], [-2.568, -1.785, 14.406], [-5.472, 4.969, 14.208], [-5.584, 0.082, 13.841], [-11.94, 0.059, 14.254], [-5.545, -5.022, 14.138], [-8.529, -4.89, 14.382], [-2.559, 0.113, 14.467], [-8.529, 0.156, 14.482], [-8.668, 5.107, 14.487], [-5.572, 8.119, 14.617], [-5.356, 2.969, 14.731], [-5.182, -6.894, 14.81], [-5.528, -1.698, 14.478], [-10.642, 3.683, 16.4], [-13.477, -2.756, 16.541], [-11.099, 6.339, 16.595], [-10.043, 0.882, 16.604], [-13.912, 0.063, 16.655], [-18.078, -0.972, 16.224], [-14.7, 2.735, 16.205], [-18.609, 1.879, 16.262], [-15.282, 5.479, 16.748], [-12.944, -5.37, 16.653], [-15.618, 8.2, 16.326], [-15.197, -4.513, 16.71], [-11.682, -1.04, 16.514], [-15.678, -1.809, 16.503], [-14.664, -7.17, 16.47], [-12.358, 1.93, 16.535], [-16.274, 0.84, 16.58], [-13.006, 4.638, 16.649], [-16.967, 3.662, 16.606], [-13.423, 7.179, 16.676], [-11.194, -3.591, 16.674], [-13.992, 10.113, 16.637], [-14.912, -5.897, 18.558], [-11.45, -2.236, 18.562], [-15.49, -3.117, 18.567], [-8.004, 1.415, 18.534], [-12.006, 0.484, 18.502], [-16.047, -0.434, 18.518], [-12.608, 3.205, 18.521], [-16.645, 2.267, 18.502], [-13.181, 5.912, 18.598], [-17.23, 5.009, 18.566], [-13.73, 8.657, 18.518], [-10.872, 4.992, 18.573], [-13.741, -1.343, 18.575], [-17.764, -2.21, 18.512], [-10.304, 2.31, 18.53], [-14.304, 1.419, 18.553], [-18.35, 0.479, 18.495], [-14.943, 4.051, 18.558], [-18.953, 3.169, 18.532], [-15.478, 6.877, 18.58], [-13.2, -4.043, 18.621], [-9.723, -0.454, 18.554], [-10.588, 3.653, 20.532], [-13.466, -2.693, 20.532], [-11.164, 6.373, 20.532], [-10.013, 0.933, 20.532], [-14.042, 0.026, 20.532], [-18.071, -0.88, 20.532], [-14.617, 2.746, 20.532], [-18.646, 1.84, 20.532], [-15.193, 5.466, 20.532], [-12.89, -5.413, 20.532], [-15.768, 8.186, 20.532], [-15.193, -4.506, 20.532], [-11.739, -0.88, 20.532], [-15.768, -1.787, 20.532], [-14.617, -7.226, 20.532], [-12.315, 1.84, 20.532], [-16.344, 0.933, 20.532], [-12.89, 4.56, 20.532], [-16.92, 3.653, 20.532], [-13.466, 7.279, 20.532], [-11.164, -3.6, 20.532], [-14.042, 9.999, 20.532], [-14.905, -5.866, 22.525], [-11.452, -2.24, 22.525], [-15.481, -3.147, 22.525], [-7.998, 1.386, 22.525], [-12.027, 0.48, 22.525], [-16.056, -0.427, 22.525], [-12.603, 3.2, 22.525], [-16.632, 2.293, 22.525], [-13.178, 5.919, 22.525], [-17.207, 5.013, 22.525], [-13.754, 8.639, 22.525], [-10.876, 5.013, 22.525], [-13.754, -1.333, 22.525], [-17.783, -2.24, 22.525], [-10.3, 2.293, 22.525], [-14.33, 1.386, 22.525], [-18.358, 0.48, 22.525], [-14.905, 4.106, 22.525], [-18.934, 3.2, 22.525], [-15.481, 6.826, 22.525], [-13.178, -4.053, 22.525], [-9.725, -0.427, 22.525]]}, "structure_relaxed_by_DFT": {"cell_angstrom": [[-6.331, 9.973, 0.0], [-6.331, -9.973, 0.0], [0.0, 0.0, 28.025]], "elements": ["O", "O", "O", "O", "Ga", "Ga", "Ga", "Ga", "Li", "Li", "Li", "Li", "O", "O", "O", "O", "O", "O", "O", "O", "Li", "Li", "Li", "Li", "Ga", "Ga", "Ga", "Ga", "O", "O", "O", "O", "O", "O", "O", "O", "Ga", "Ga", "Ga", "Ga", "Li", "Li", "Li", "Li", "O", "O", "O", "O", "O", "O", "O", "O", "Li", "Li", "Li", "Li", "Ga", "Ga", "Ga", "Ga", "O", "O", "O", "O", "O", "O", "O", "O", "Ga", "Ga", "Ga", "Ga", "Li", "Li", "Li", "Li", "O", "O", "O", "O", "O", "O", "O", "O", "Li", "Li", "Li", "Li", "Ga", "Ga", "Ga", "Ga", "O", "O", "O", "O", "O", "O", "O", "O", "Ga", "Ga", "Ga", "Ga", "Li", "Li", "Li", "Li", "O", "O", "O", "O", "O", "O", "O", "O", "Li", "Li", "Li", "Li", "Ga", "Ga", "Ga", "Ga", "O", "O", "O", "O", "Al", "Al", "Al", "Al", "Al", "Al", "Al", "Al", "Al", "Al", "Al", "Co", "Co", "Co", "Co", "Co", "Co", "Co", "Co", "Co", "Co", "Co", "Al", "Al", "Al", "Al", "Al", "Al", "Al", "Al", "Al", "Al", "Al", "Co", "Co", "Co", "Co", "Co", "Co", "Co", "Co", "Co", "Co", "Co", "Al", "Al", "Al", "Al", "Al", "Al", "Al", "Al", "Al", "Al", "Al", "Co", "Co", "Co", "Co", "Co", "Co", "Co", "Co", "Co", "Co", "Co", "Al", "Al", "Al", "Al", "Al", "Al", "Al", "Al", "Al", "Al", "Al", "Co", "Co", "Co", "Co", "Co", "Co", "Co", "Co", "Co", "Co", "Co"], "positions_angstrom": [[-8.732, -4.344, 5.5], [-2.401, 0.642, 5.5], [-8.732, 0.642, 5.5], [-8.732, 5.628, 5.5], [-3.971, 5.037, 6.17], [-3.971, 0.051, 6.17], [-10.302, 0.051, 6.17], [-3.971, -4.935, 6.17], [-5.618, -2.471, 5.519], [-5.618, -7.458, 5.519], [-5.618, 2.515, 5.519], [-5.618, 7.501, 5.519], [-5.557, 5.655, 5.578], [-5.557, 0.669, 5.578], [-11.888, 0.669, 5.578], [-5.557, -4.318, 5.578], [-7.142, -1.802, 6.207], [-7.142, -6.788, 6.207], [-7.142, 3.185, 6.207], [-7.142, 8.171, 6.207], [-2.34, 2.503, 5.521], [-2.34, -2.483, 5.521], [-8.672, -2.483, 5.521], [-8.672, 2.503, 5.521], [-7.151, -4.99, 6.258], [-0.82, -0.004, 6.258], [-7.151, -0.004, 6.258], [-7.151, 4.982, 6.258], [-10.323, -1.801, 6.326], [-3.992, 3.185, 6.326], [-10.323, 3.185, 6.326], [-3.992, -1.801, 6.326], [-7.202, -4.408, 8.069], [-0.87, 0.578, 8.069], [-7.202, 0.578, 8.069], [-7.202, 5.564, 8.069], [-10.301, -2.41, 8.057], [-3.97, 2.577, 8.057], [-10.301, 2.577, 8.057], [-3.97, -2.41, 8.057], [-7.119, -2.441, 7.984], [-7.119, -7.427, 7.984], [-7.119, 2.545, 7.984], [-7.119, 7.532, 7.984], [-3.9, 5.665, 8.064], [-3.9, 0.679, 8.064], [-10.231, 0.679, 8.064], [-3.9, -4.308, 8.064], [-8.775, -1.822, 8.901], [-2.444, 3.165, 8.901], [-8.775, 3.165, 8.901], [-2.444, -1.822, 8.901], [-5.544, 5.036, 8.96], [-5.544, 0.05, 8.96], [-11.876, 0.05, 8.96], [-5.544, -4.936, 8.96], [-8.699, -4.957, 8.968], [-2.368, 0.029, 8.968], [-8.699, 0.029, 8.968], [-8.699, 5.016, 8.968], [-5.466, 8.059, 9.004], [-5.466, 3.073, 9.004], [-5.466, -6.9, 9.004], [-5.466, -1.914, 9.004], [-8.668, -4.404, 10.712], [-2.337, 0.596, 10.709], [-8.733, 0.595, 10.703], [-8.671, 5.565, 10.72], [-5.556, 7.52, 10.772], [-5.527, 2.544, 10.769], [-5.534, -7.472, 10.766], [-5.555, -2.467, 10.757], [-8.751, -2.444, 10.798], [-2.394, 2.552, 10.793], [-8.729, 2.568, 10.785], [-2.411, -2.448, 10.784], [-5.605, 5.668, 10.827], [-5.616, 0.687, 10.781], [-11.962, 0.651, 10.868], [-5.594, -4.321, 10.77], [-7.085, -1.804, 11.574], [-7.041, -6.817, 11.625], [-7.051, 3.188, 11.582], [-7.077, 8.144, 11.618], [-3.935, 5.058, 11.663], [-3.953, 0.022, 11.552], [-10.299, 0.028, 11.728], [-3.952, -4.932, 11.653], [-7.126, -4.963, 11.564], [-0.858, 0.025, 11.674], [-7.181, 0.046, 11.531], [-7.149, 5.04, 11.64], [-10.431, -1.937, 11.818], [-4.068, 3.131, 11.77], [-10.407, 3.064, 11.779], [-4.074, -1.913, 11.713], [-7.07, -4.346, 13.282], [-0.915, 0.517, 13.446], [-7.209, 0.682, 13.235], [-7.138, 5.55, 13.404], [-10.352, -2.538, 13.573], [-3.91, 2.54, 13.518], [-10.202, 2.494, 13.528], [-4.034, -2.445, 13.499], [-7.106, -2.372, 13.524], [-7.006, -7.534, 13.519], [-7.071, 2.602, 13.45], [-7.144, 7.531, 13.522], [-3.705, 5.599, 13.519], [-3.857, 0.719, 13.3], [-10.149, 0.653, 13.591], [-3.864, -4.292, 13.461], [-8.882, -1.79, 14.429], [-2.295, 3.127, 14.286], [-8.658, 3.172, 14.265], [-2.506, -1.792, 14.306], [-5.41, 4.96, 14.184], [-5.535, 0.119, 13.772], [-11.89, -0.041, 14.245], [-5.497, -5.013, 14.101], [-8.421, -4.908, 14.399], [-2.535, 0.095, 14.444], [-8.501, 0.179, 14.465], [-8.66, 5.099, 14.465], [-5.45, 7.88, 14.727], [-5.333, 2.955, 14.685], [-5.18, -6.878, 14.765], [-5.478, -1.643, 14.379], [-10.668, 3.717, 16.37], [-13.59, -2.708, 16.566], [-11.147, 6.366, 16.563], [-10.053, 0.91, 16.586], [-13.919, 0.116, 16.632], [-18.148, -0.982, 16.145], [-14.72, 2.772, 16.206], [-18.625, 1.911, 16.239], [-15.364, 5.531, 16.711], [-12.972, -5.312, 16.624], [-15.578, 8.262, 16.315], [-15.245, -4.488, 16.688], [-11.693, -1.006, 16.537], [-15.748, -1.743, 16.506], [-14.669, -7.146, 16.472], [-12.384, 1.972, 16.499], [-16.294, 0.857, 16.564], [-13.066, 4.706, 16.61], [-16.988, 3.695, 16.546], [-13.452, 7.192, 16.686], [-11.27, -3.436, 16.553], [-13.995, 10.141, 16.621], [-14.941, -5.859, 18.526], [-11.484, -2.198, 18.547], [-15.535, -3.082, 18.531], [-8.034, 1.455, 18.509], [-12.029, 0.53, 18.476], [-16.078, -0.398, 18.503], [-12.648, 3.248, 18.476], [-16.676, 2.31, 18.461], [-13.227, 5.944, 18.581], [-17.276, 5.058, 18.501], [-13.761, 8.689, 18.49], [-10.918, 5.025, 18.539], [-13.771, -1.293, 18.547], [-17.804, -2.173, 18.48], [-10.336, 2.353, 18.49], [-14.335, 1.458, 18.525], [-18.377, 0.522, 18.463], [-14.988, 4.098, 18.526], [-18.98, 3.208, 18.49], [-15.534, 6.916, 18.545], [-13.222, -3.997, 18.584], [-9.749, -0.409, 18.533], [-10.62, 3.692, 20.502], [-13.498, -2.654, 20.502], [-11.196, 6.412, 20.502], [-10.045, 0.973, 20.502], [-14.074, 0.066, 20.502], [-18.103, -0.841, 20.502], [-14.649, 2.786, 20.502], [-18.678, 1.879, 20.502], [-15.225, 5.506, 20.502], [-12.923, -5.374, 20.502], [-15.801, 8.225, 20.502], [-15.225, -4.467, 20.502], [-11.772, -0.841, 20.502], [-15.801, -1.747, 20.502], [-14.649, -7.187, 20.502], [-12.347, 1.879, 20.502], [-16.376, 0.973, 20.502], [-12.923, 4.599, 20.502], [-16.952, 3.692, 20.502], [-13.498, 7.319, 20.502], [-11.196, -3.56, 20.502], [-14.074, 10.039, 20.502], [-14.937, -5.827, 22.494], [-11.484, -2.2, 22.494], [-15.513, -3.107, 22.494], [-8.03, 1.426, 22.494], [-12.059, 0.519, 22.494], [-16.088, -0.387, 22.494], [-12.635, 3.239, 22.494], [-16.664, 2.332, 22.494], [-13.21, 5.959, 22.494], [-17.24, 5.052, 22.494], [-13.786, 8.679, 22.494], [-10.908, 5.052, 22.494], [-13.786, -1.294, 22.494], [-17.815, -2.2, 22.494], [-10.333, 2.332, 22.494], [-14.362, 1.426, 22.494], [-18.391, 0.519, 22.494], [-14.937, 4.146, 22.494], [-18.966, 3.239, 22.494], [-15.513, 6.866, 22.494], [-13.21, -4.014, 22.494], [-9.757, -0.387, 22.494]]}, "notes_on_the_results": {"warnings": ["The ceramic's top, from which the height is taken, is at its highest O, and 0.42 Å above the bare face's. Of the atoms in its outer 1 Å, 4 of 16 O have risen by 0.18 to 0.42 Å, 4 of 8 Ga have risen by 0.44 to 0.50 Å, 3 of 16 O have sunk by 0.10 to 0.27 Å and 4 of 8 Li have sunk by 0.10 to 0.52 Å. The rest have kept their heights within 0.1 Å.", "The film lies on a reconstruction that, when bare, is 0.67 J/m² above the other. The work to part assumes that the face has time to rebuild as it's bared, and would be 1.85 J/m² if it hadn't. A film that is laid cold may stay on the lower reconstruction, where it takes 0.53 J/m² to part.", "The face's reconstructions come from short searches, so the film or the bare face may prefer yet another.", "By PET-MAD's energies of known phases, these two would react, by 0.38 eV an atom. This is their contact before any new phase has grown."], "why_null": "work_to_part_by_PET_MAD_J_per_m2 and given_back_as_sides_relax_J_per_m2 weren't calculated for the slabs that give the work to part."}, "run_times": ["search of a film's placings with PET-MAD (216 atoms): 223 s on 16 vCPUs (AMD EPYC).", "r²SCAN+rVV10 relaxation of a slab, 5 runs (88 to 216 atoms): 81 to 3,545 s each on 16 vCPUs (AMD EPYC, Intel Xeon).", "r²SCAN+rVV10 single point of a bare slab, 2 runs (128 atoms): 66 to 148 s each on 16 vCPUs (Intel Xeon).", "r²SCAN+rVV10 single point of a bare film in the DFT code, 2 runs (88 atoms): 119 to 127 s each on 16 vCPUs (Intel Xeon).", "r²SCAN+rVV10 single point of a joined cell, 2 runs (216 atoms): 80 to 113 s each on 32 vCPUs (AMD EPYC, Intel Xeon).", "r²SCAN+rVV10 single point of a crystal (16 atoms): 12 s on 16 vCPUs (Intel Xeon).", "HSE06 single point of a crystal (16 atoms): 16 s on 16 vCPUs (AMD EPYC).", "search of a film's placings with PET-MAD (216 atoms): 98 s on 16 vCPUs (Intel Xeon).", "r²SCAN+rVV10 relaxation of a joined cell (216 atoms): 534 s on 32 vCPUs (Intel Xeon).", "r²SCAN+rVV10 relaxation of a bare slab, 2 runs (128 atoms): 206 to 331 s each on 16 vCPUs (Intel Xeon).", "r²SCAN+rVV10 relaxation of a bare film in the DFT code, 2 runs (88 atoms): 95 to 550 s each on 16 vCPUs (AMD EPYC, Intel Xeon)."]}